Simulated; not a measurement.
{"formula": "Ta3VMoSe10", "space_group": "R3m", "property": "Bader charges", "method": {"name": "r²SCAN+rVV10, with Bader's analysis of the density", "program": "our DFT code", "known_error": "In our tests on over 100 crystals, our DFT code's and VASP's mean charges of an element differed by 0.01 e in the median, and by about 0.3 e at most, in perchlorates, where our DFT code's match a calculation with all the electrons."}, "notes": ["Sites are numbered by element in the order of the structure's list, and are given only where an element's atoms differ by 0.05 e or more.", "A Bader charge is not an oxidation state: in a salt it's usually smaller, and in an alloy it also counts how the atoms share the space.", "Our own script averages the atoms' charges, and gives any maximum of the density on a bond between two like atoms of a non-metal or metalloid to those atoms.", "The values leave out spin–orbit coupling.", "The remaining notes are on the crystal's structure and ground state.", "Without a U, r²SCAN+rVV10 can turn an insulating sulfide or selenide with moments into a metal, as r²SCAN did GaV₄S₈ in our tests, though most such metals had no gap in HSE06 either.", "r²SCAN+rVV10 can give a metal moments that are too large, or that the real one lacks, and can choose the wrong order."], "caution": "Some of these results are doubtful; see the notes after them.", "values": {"mean_charges_e": null}, "structure": {"cell": {"a": 3.407, "c": 96.661}, "sites": [["Ta", "3a", 0, 0, 0], ["Ta", "3a", 0, 0, 0.1984], ["Ta", "3a", 0, 0, 0.5992], ["V", "3a", 0, 0, 0.3995], ["Mo", "3a", 0, 0, 0.7985], ["Se", "3a", 0, 0, 0.05], ["Se", "3a", 0, 0, 0.0823], ["Se", "3a", 0, 0, 0.2485], ["Se", "3a", 0, 0, 0.2832], ["Se", "3a", 0, 0, 0.4484], ["Se", "3a", 0, 0, 0.482], ["Se", "3a", 0, 0, 0.6493], ["Se", "3a", 0, 0, 0.684], ["Se", "3a", 0, 0, 0.8477], ["Se", "3a", 0, 0, 0.8824]], "relaxed_in": "r²SCAN+rVV10", "starting_structure": "a calculated one, made by putting other elements into a structure from the Materials Project or the Crystallography Open Database and relaxing it with the learned potential PET-OMat"}, "ground_state": {"method": "r²SCAN+rVV10", "program": "our DFT code", "energy_above_hull_meV_per_atom": 26, "magnetic_order": "ferromagnetic", "kind_of_order_is_decided_in_this_method": false}, "notes_on_the_results": {"notes": ["A run for this analysis departs from the ground state's: a moment differs by 0.34 μB. So one of the two isn't converged, or they are in different states. For that reason its figures, which follow, don't count as the crystal's values.", "Bader charges, in e, as each element's mean: Ta +1.62, V +1.38, Mo +1.09 and Se −0.73.", "Where an element's atoms differ, their charges by site are: Se1 −0.69, Se2 −0.69, Se3 −0.81, Se4 −0.81, Se5 −0.54, Se6 −0.54, Se7 −0.81, Se8 −0.81, Se9 −0.82 and Se10 −0.82.", "The atoms' regions have mean volumes, in Å³, of: Ta 13.7, V 10.1, Mo 14.3 and Se 25.8.", "The remaining notes are on the crystal's structure and ground state.", "The crystal's relaxation moved far from the starting structure.", "The magnetic order is undecided, since the lowest states are too close to rank with confidence.", "Spin–orbit coupling takes the ground state's density of states at the Fermi level from 0.32 to 0.48 per eV per atom."]}, "run_times": {"this_property": ["Our DFT code, r²SCAN+rVV10 single point with Bader charges (15 atoms, 315 k-points, spin-polarised): 22 min on 16 vCPUs (Intel Xeon)."]}}